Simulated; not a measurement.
{"formula": "SrCu2Zn9", "space_group": "I4_1/amd", "property": "orbital make-up of the electronic states", "method": {"name": "r²SCAN, with Löwdin's projections of the states", "program": "our DFT code", "known_error": "In our tests on 61 crystals, our DFT code and VASP agreed within 0.05 eV on a centre and 1 point on a share nine times in ten, but another choice of orbitals often changes a share by 10 to 60% of itself, and typically moves a centre by 0.1 eV, or by 0.3 for an early metal's d and 0.7 for a metal's p."}, "notes": ["Our DFT code projects the states on free atoms' orbitals, made orthogonal by Löwdin's method, and our own script averages over energy, so counts and shares are approximate.", "A shell's centre is the mean energy of the middle 80% of its filled states, over all its element's atoms, and its marks are the means around their 10% and 90% points. Its count includes its share of the bonds, so a formally empty shell has one too.", "In our tests against measurement (in arXiv:1505.05245 and arXiv:2007.11150), r²SCAN put the d states of Zn and Cd 1.6 to 3.2 eV too high.", "Energies are from the Fermi level, and states are counted down to −12 eV, or −17 for Zn 3d. A shell may have gaps between its marks, so its centre is a mean and needn't be a level. Weight in a distant band can pull a mark far out, and the centre too.", "Densities of states are of both spins, and are converged to about 5%, except beside narrow peaks and in dips. Those at the Fermi level are averaged over about 0.1 eV, so beside a steep edge they take in its tail.", "The empty d shell of Sr is projected on for the shares, and not for the counts.", "The d shell of Sr is wide enough to take in part of the neighbours' states, so its weight at the Fermi level can be too high."], "caution": "Some of these results are doubtful; see the notes after them.", "structure": {"origin_choice": 2, "cell": {"a": 10.482, "c": 6.752}, "sites": [["Sr", "4a", 0, 0.75, 0.125], ["Cu", "8d", 0, 0, 0.5], ["Zn", "4b", 0, 0.25, 0.375], ["Zn", "32i", 0.1232, 0.0439, 0.1897]], "relaxed_in": "r²SCAN", "starting_structure": "a calculated one from the Alexandria database"}, "values": {"filled_shells": {"Cu 3d": {"electrons_per_atom": 9.8, "centre_eV": -3.27, "lower_mark_eV": -4.2, "upper_mark_eV": -2.6}, "Zn 3d": {"electrons_per_atom": 10.0, "centre_eV": -7.48, "lower_mark_eV": -8.1, "upper_mark_eV": -7.0}}, "states_at_the_fermi_level_per_eV_per_atom": 0.31, "mean_states_per_eV_per_atom_in_ranges_from_the_fermi_level": {"−1.5 to 0 eV": 0.36, "−0.3 to 0 eV": 0.34, "0 to 0.3 eV": 0.23, "0 to 1.5 eV": 0.2}, "shares_at_the_fermi_level_percent": {"Sr 4d": 24, "Cu 3d": 4, "Zn 3d": 2, "the rest": 71}, "states_at_the_fermi_level_per_eV_per_atom_of_its_element": {"Sr 4d": 0.89, "Cu 3d": 0.072, "Zn 3d": 0.007}}, "ground_state": {"method": "r²SCAN", "program": "our DFT code", "energy_above_hull_meV_per_atom": 0, "magnetic_order": "none"}, "notes_on_the_results": {"notes": ["Within 1.5 eV of the Fermi level the density of states, per eV and atom and averaged over about 0.1 eV, is highest (0.48) at −0.40 eV. Within 1.5 eV of the Fermi level it is lowest (0.16) at +0.95 eV.", "The rest of the states lies in shells that aren't named, such as most elements' outer s, or in no orbital, as between the atoms. At the Fermi level it is so large that the named shells are a poor description. Most metals' empty p shells aren't projected on, so their neighbours' counts and shares take in part of that weight."]}, "run_times": {"this_property": ["Our DFT code, r²SCAN single point with density of states, 2 runs (24 atoms, 6×6×6 k-mesh, 12×12×12 k-mesh for the density of states): 73 s to 2.1 min each on 16 vCPUs.", "Of these, the runs added for the analysis of the shells (methods run: r²SCAN) used 34 vCPU-minutes.", "Of these, the runs added for the analysis of the Fermi level (methods run: r²SCAN) used 19 vCPU-minutes.", "A calculation may also rest on runs that weren't added for it."]}}